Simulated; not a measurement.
{"series": "The ions of RuHₙF2, in the gas", "what_changes": "the number of H ligands, n", "about": "These values are gathered from the members' own records, and the series may have further members that aren't given here. A pair of members is compared in the methods that have both. The methods disagree on it if two put it in opposite orders, each by more than any stated margin, and it's otherwise too close to tell if one is within that margin. Signs are counted likewise. A percentage is null where the mean size is within the margin. Agreement between methods doesn't show that they're right.", "quantities": [{"quantity": "the vertical ionisation energy, in eV", "methods_and_checks": ["Single points in PySCF, in a triple-zeta basis with diffuse functions (quadruple zeta for CCSD(T)), on ωB97X-D3(BJ) structures, with a shared spin–orbit shift and, unless the value is vertical, zero-point energy. A member may never have been made. The check that follows covers only the members that are marked as within it. On 24 measured vertical ionisation energies of transition metals' compounds (d⁰ and d¹⁰ halides and oxides, metallocenes and two carbonyls), ωB97M-V is off by a mean of 0.22 eV (2.3%), which passes the limit of 5% that was set beforehand, as do its trends."], "members": [{"member": "RuF2", "ωB97M-V": 10.5, "PBE0-D3(BJ)": 10.53, "r²SCAN-D4": 10.35, "B2GP-PLYP-D3(BJ)": 10.59, "CCSD(T)": 10.67}, {"member": "RuHF2", "ωB97M-V": 10.87, "PBE0-D3(BJ)": 10.67, "r²SCAN-D4": 10.42, "B2GP-PLYP-D3(BJ)": 10.73, "CCSD(T)": 10.71}, {"member": "RuH2F2", "ωB97M-V": 10.94, "PBE0-D3(BJ)": 10.77, "r²SCAN-D4": 10.53, "B2GP-PLYP-D3(BJ)": 10.85, "CCSD(T)": 10.88}], "agreement": {"margin": 0.05, "all methods": {"on_each_member's_sign": {"agree": 3, "disagree": 0}, "on_each_pair's_order": {"agree": 2, "disagree": 0, "too_close_to_tell": 1}}, "PBE0-D3(BJ) against ωB97M-V": {"on_each_member's_sign": {"agree": 3, "disagree": 0}, "on_each_pair's_order": {"agree": 3, "disagree": 0}, "mean_difference": -0.113, "mean_absolute_difference_as_percent_of_the_mean_size": 1.2, "mean_absolute_difference_in_changes_between_members_as_percent_of_their_mean_size": 52.3}, "r²SCAN-D4 against ωB97M-V": {"on_each_member's_sign": {"agree": 3, "disagree": 0}, "on_each_pair's_order": {"agree": 3, "disagree": 0}, "mean_difference": -0.337, "mean_absolute_difference_as_percent_of_the_mean_size": 3.1, "mean_absolute_difference_in_changes_between_members_as_percent_of_their_mean_size": 68.2}, "B2GP-PLYP-D3(BJ) against ωB97M-V": {"on_each_member's_sign": {"agree": 3, "disagree": 0}, "on_each_pair's_order": {"agree": 3, "disagree": 0}, "mean_difference": -0.0467, "mean_absolute_difference_as_percent_of_the_mean_size": 1.0, "mean_absolute_difference_in_changes_between_members_as_percent_of_their_mean_size": 52.3}, "CCSD(T) against ωB97M-V": {"on_each_member's_sign": {"agree": 3, "disagree": 0}, "on_each_pair's_order": {"agree": 2, "disagree": 0, "too_close_to_tell": 1}, "mean_difference": -0.0167, "mean_absolute_difference_as_percent_of_the_mean_size": 1.2, "mean_absolute_difference_in_changes_between_members_as_percent_of_their_mean_size": 75.0}}}, {"quantity": "the adiabatic ionisation energy, in eV", "methods_and_checks": ["Single points in PySCF, in a triple-zeta basis with diffuse functions (quadruple zeta for CCSD(T)), on ωB97X-D3(BJ) structures, with a shared spin–orbit shift and, unless the value is vertical, zero-point energy. A member may never have been made. Each ion has the lowest form that any start reached. Other isomers weren't searched for, and may lie lower. The check that follows covers only the members that are marked as within it. On 23 measured adiabatic ionisation energies of transition metals' compounds (small oxides, carbonyls, Cp compounds and three monofluorides), ωB97M-V is off by a mean of 0.22 eV (2.9%), which passes the limit of 5% that was set beforehand, as do its trends."], "members": [{"member": "RuF2", "ωB97M-V": 10.29, "PBE0-D3(BJ)": 10.31, "r²SCAN-D4": 10.21, "B2GP-PLYP-D3(BJ)": 10.4, "CCSD(T)": 10.49}, {"member": "RuHF2", "ωB97M-V": 10.57, "PBE0-D3(BJ)": 10.54, "r²SCAN-D4": 10.33, "B2GP-PLYP-D3(BJ)": 10.57, "CCSD(T)": 10.65}, {"member": "RuH2F2", "note": "RuH2F2⁺ has 1 stretched or broken Ru–H bond (2.89 Å) and 1 new F–H contact at a bonding distance (0.94 Å). So this value isn't comparable with an intact ion's.", "ωB97M-V": 9.01, "PBE0-D3(BJ)": 9.06, "r²SCAN-D4": 9.33, "B2GP-PLYP-D3(BJ)": 9.06, "CCSD(T)": 9.05}], "agreement": {"margin": 0.05, "all methods": {"on_each_member's_sign": {"agree": 3, "disagree": 0}, "on_each_pair's_order": {"agree": 3, "disagree": 0}}, "PBE0-D3(BJ) against ωB97M-V": {"on_each_member's_sign": {"agree": 3, "disagree": 0}, "on_each_pair's_order": {"agree": 3, "disagree": 0}, "mean_difference": 0.0133, "mean_absolute_difference_as_percent_of_the_mean_size": 0.3, "mean_absolute_difference_in_changes_between_members_as_percent_of_their_mean_size": 5.1}, "r²SCAN-D4 against ωB97M-V": {"on_each_member's_sign": {"agree": 3, "disagree": 0}, "on_each_pair's_order": {"agree": 3, "disagree": 0}, "mean_difference": 0.0, "mean_absolute_difference_as_percent_of_the_mean_size": 2.1, "mean_absolute_difference_in_changes_between_members_as_percent_of_their_mean_size": 35.9}, "B2GP-PLYP-D3(BJ) against ωB97M-V": {"on_each_member's_sign": {"agree": 3, "disagree": 0}, "on_each_pair's_order": {"agree": 3, "disagree": 0}, "mean_difference": 0.0533, "mean_absolute_difference_as_percent_of_the_mean_size": 0.5, "mean_absolute_difference_in_changes_between_members_as_percent_of_their_mean_size": 7.1}, "CCSD(T) against ωB97M-V": {"on_each_member's_sign": {"agree": 3, "disagree": 0}, "on_each_pair's_order": {"agree": 3, "disagree": 0}, "mean_difference": 0.107, "mean_absolute_difference_as_percent_of_the_mean_size": 1.1, "mean_absolute_difference_in_changes_between_members_as_percent_of_their_mean_size": 10.3}}}, {"quantity": "the adiabatic electron affinity, in eV", "methods_and_checks": ["Single points in PySCF, in a triple-zeta basis with diffuse functions (quadruple zeta for CCSD(T)), on ωB97X-D3(BJ) structures, with a shared spin–orbit shift and, unless the value is vertical, zero-point energy. A member may never have been made. Each ion has the lowest form that any start reached. Other isomers weren't searched for, and may lie lower. The check that follows covers only the members that are marked as within it. On 36 measured adiabatic electron affinities of transition metals' compounds (mostly oxides and carbonyls, with only two halides), ωB97M-V is off by a mean of 0.20 eV (9.8%), which passes the limit of 12% that was set beforehand, as do its trends."], "members": [{"member": "RuF2", "ωB97M-V": 2.02, "PBE0-D3(BJ)": 1.82, "r²SCAN-D4": 1.88, "B2GP-PLYP-D3(BJ)": 2.0, "CCSD(T)": 2.01}, {"member": "RuHF2", "ωB97M-V": 2.02, "PBE0-D3(BJ)": 1.85, "r²SCAN-D4": 1.82, "B2GP-PLYP-D3(BJ)": 1.95, "CCSD(T)": 2.0}, {"member": "RuH2F2", "ωB97M-V": 2.09, "PBE0-D3(BJ)": 1.86, "r²SCAN-D4": 1.71, "B2GP-PLYP-D3(BJ)": 1.94, "CCSD(T)": 1.98}], "agreement": {"margin": 0.05, "all methods": {"on_each_member's_sign": {"agree": 3, "disagree": 0}, "on_each_pair's_order": {"agree": 0, "disagree": 2, "too_close_to_tell": 1}}, "PBE0-D3(BJ) against ωB97M-V": {"on_each_member's_sign": {"agree": 3, "disagree": 0}, "on_each_pair's_order": {"agree": 0, "disagree": 0, "too_close_to_tell": 3}, "mean_difference": -0.2, "mean_absolute_difference_as_percent_of_the_mean_size": 9.8, "mean_absolute_difference_in_changes_between_members_as_percent_of_their_mean_size": null}, "r²SCAN-D4 against ωB97M-V": {"on_each_member's_sign": {"agree": 3, "disagree": 0}, "on_each_pair's_order": {"agree": 0, "disagree": 2, "too_close_to_tell": 1}, "mean_difference": -0.24, "mean_absolute_difference_as_percent_of_the_mean_size": 11.7, "mean_absolute_difference_in_changes_between_members_as_percent_of_their_mean_size": null}, "B2GP-PLYP-D3(BJ) against ωB97M-V": {"on_each_member's_sign": {"agree": 3, "disagree": 0}, "on_each_pair's_order": {"agree": 0, "disagree": 1, "too_close_to_tell": 2}, "mean_difference": -0.08, "mean_absolute_difference_as_percent_of_the_mean_size": 3.9, "mean_absolute_difference_in_changes_between_members_as_percent_of_their_mean_size": null}, "CCSD(T) against ωB97M-V": {"on_each_member's_sign": {"agree": 3, "disagree": 0}, "on_each_pair's_order": {"agree": 0, "disagree": 0, "too_close_to_tell": 3}, "mean_difference": -0.0467, "mean_absolute_difference_as_percent_of_the_mean_size": 2.3, "mean_absolute_difference_in_changes_between_members_as_percent_of_their_mean_size": null}}}, {"quantity": "the peak of the total cross section for ionisation by electrons, in Å²", "methods_and_checks": ["The binary-encounter-Bethe (BEB) model, on PySCF's Hartree–Fock orbitals with its threshold moved to DFT's ionisation energy, or on G₀W₀'s levels from ωB97X-D3(BJ). Both have core potentials beyond Ne. On 1 measured peak cross section of a transition metal's compound, BEB on Hartree–Fock's levels is off by 0.30 Å² (2.0%), but that is too few to judge."], "members": [{"member": "RuF2", "BEB on Hartree–Fock's levels": 6.28, "BEB on G₀W₀'s levels": 7.77}, {"member": "RuHF2", "BEB on Hartree–Fock's levels": 6.55, "BEB on G₀W₀'s levels": 8.13}, {"member": "RuH2F2", "BEB on Hartree–Fock's levels": 6.9, "BEB on G₀W₀'s levels": 8.51}], "agreement": {"BEB on G₀W₀'s levels against BEB on Hartree–Fock's levels": {"on_each_member's_sign": {"agree": 3, "disagree": 0}, "on_each_pair's_order": {"agree": 3, "disagree": 0}, "mean_difference": 1.56, "mean_absolute_difference_as_percent_of_the_mean_size": 23.7, "mean_absolute_difference_in_changes_between_members_as_percent_of_their_mean_size": 19.4}}}, {"quantity": "the mean static electronic polarisability, in Å³", "methods_and_checks": ["ωB97M-V without its VV10 term, in PySCF, with all electrons in x2c-TZVPPall and diffuse functions. The polarisability is the electronic part alone, from the dipole in small static fields. The check that follows covers only the members that are marked as within it. On 16 measured polarisabilities (of hydrides, halides, three metallocenes and OsO4), ωB97M-V is off by a mean of 0.31 Å³ (3.6%), which passes the limit of 6% that was set beforehand, as do its trends."], "members": [{"member": "RuF2", "ωB97M-V": 4.79}, {"member": "RuHF2", "ωB97M-V": 5.23}, {"member": "RuH2F2", "ωB97M-V": 5.61}]}]}